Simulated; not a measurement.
{"formula": "CoInF5", "space_group": "C2/c", "property": "electric field gradients and quadrupole couplings", "method": {"name": "r²SCAN+U (U = 2.3 eV on Co)", "program": "dft", "known_error": "In our tests on 74 crystals, none a known magnet or with a U, 83 quadrupole couplings lay typically 10% from the measured ones, but small ones can be far off, and in four salts with nearly degenerate d orbitals Fe's Mössbauer splittings were mostly 1.6 to 3 times too large."}, "notes": ["The gradients are for atoms at rest. Vzz is the tensor's principal value of largest size. A coupling is the size of eQVzz/h, for the isotope's tabulated quadrupole moment Q (Stone, IAEA, INDC(NDS)-0833, 2021). A site's number counts its element's sites in the structure's order.", "Spin–orbit coupling is left out, which can move the gradients at and beside In. In our tests it moved some heavy elements' by next to nothing, and Bi's in Bi₂Se₃ by over half.", "The gradients are those of the magnetic state, whose order, uneven filling of the orbitals or slight distortion can give a site a gradient or an asymmetry that the structure's symmetry forbids. Where it makes a site's atoms differ, the largest is given. An NQR line leaves out the hyperfine field of that order, which would split it.", "The remaining notes are on the crystal's structure and ground state.", "In our tests on five chlorides and bromides, the gap in r²SCAN with a U was up to 1.5 eV too narrow. We have tested no fluoride, whose gap may be several eV too narrow.", "r²SCAN+U can choose the wrong magnetic order, or give one to a crystal that really has none."], "caution": "The crystal's structure or ground state is in some doubt; see the notes after the results.", "values": {"sites": {"Co": {"Vzz_1e21_V_per_m2": -9.43, "asymmetry": 0.36, "isotope": "59Co", "quadrupole_coupling_size_MHz": 95.8, "highest_NQR_line_MHz": 20.3}, "In": {"Vzz_1e21_V_per_m2": -10.5, "asymmetry": 0.54, "Vzz_axis": "towards a neighbouring F", "isotope": "115In", "quadrupole_coupling_size_MHz": 195, "highest_NQR_line_MHz": 31.8}, "F1": {"Vzz_1e21_V_per_m2": -8.48, "asymmetry": 0.24}, "F2": {"Vzz_1e21_V_per_m2": -8.1, "asymmetry": 0.67}, "F3": {"Vzz_1e21_V_per_m2": 13.7, "asymmetry": 0.11}}}, "structure": {"cell": {"a": 8.71, "b": 6.543, "c": 7.299, "beta": 113.6}, "sites": [["Co", "4a", 0, 0, 0], ["In", "4e", 0, 0.4513, 0.25], ["F", "4e", 0, 0.1237, 0.25], ["F", "8f", 0.015, 0.3152, 0.9618], ["F", "8f", 0.2469, 0.0408, 0.6348]], "relaxed_in": "r²SCAN+U (U = 2.3 eV on Co)", "starting_structure": "a calculated one from the Alexandria database"}, "ground_state": {"method": "r²SCAN+U", "program": "dft", "energy_above_hull_meV_per_atom": 32, "magnetic_order": "antiferromagnetic"}, "notes_on_the_results": {"notes": ["By Löwdin's projections, In's p orbital along the axis of Vzz holds 0.31 electrons, and the two across it 0.32 each on average. These counts move charge from anions to cations, so they compare only between sites with like neighbours, and to about 0.03 electron. In our tests an imbalance of under 0.2 electron followed the gradient poorly.", "The remaining notes are on the crystal's structure and ground state.", "The electrons with a U may settle in several states, and this is the lowest that a search found in this cell."]}, "run_times": {"this_property": ["r²SCAN+U single point with electric field gradients (28 atoms, 128 k-points, spin-polarised): 59 s on 16 vCPUs (AMD EPYC).", "r²SCAN+U single point (28 atoms, 128 k-points, spin-polarised): 73 s on 16 vCPUs (AMD EPYC).", "Together these used 35 vCPU-minutes."]}}